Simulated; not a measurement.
{"formula": "CsCrMoF6", "space_group": "C2/c", "property": "electric field gradients and quadrupole couplings", "method": {"name": "r²SCAN+U (U = 1 eV on Cr and 2.7 eV on Mo)", "program": "dft", "known_error": "In our tests on 74 crystals, none a known magnet or with a U, 83 quadrupole couplings lay typically 10% from the measured ones, but small ones can be far off, and in four salts with nearly degenerate d orbitals Fe's Mössbauer splittings were mostly 1.6 to 3 times too large."}, "notes": ["The gradients are for atoms at rest. Vzz is the tensor's principal value of largest size. A coupling is the size of eQVzz/h, for the isotope's tabulated quadrupole moment Q (Stone, IAEA, INDC(NDS)-0833, 2021). A site's number counts its element's sites in the structure's order.", "The gradients are those of the magnetic state, whose order, uneven filling of the orbitals or slight distortion can give a site a gradient or an asymmetry that the structure's symmetry forbids. Where it makes a site's atoms differ, the largest is given. An NQR line leaves out the hyperfine field of that order, which would split it.", "The remaining notes are on the crystal's structure and ground state.", "The gap in r²SCAN+U may be too narrow, but a U on Mo or W can also open a gap in a crystal that is really a metal.", "r²SCAN+U can choose the wrong magnetic order, or give one to a crystal that really has none.", "With a U, an order of the d orbitals can distort a crystal far more than it really does."], "caution": "Some of these results are doubtful; see the notes after them.", "structure": {"cell": {"a": 5.807, "b": 9.481, "c": 12.949, "beta": 91.64}, "sites": [["Cs", "4a", 0, 0, 0], ["Cr", "4e", 0, 0.3184, 0.25], ["Mo", "4e", 0, 0.652, 0.25], ["F", "8f", 0.1286, 0.4786, 0.3357], ["F", "8f", 0.1574, 0.2044, 0.8443], ["F", "8f", 0.1878, 0.1696, 0.3255]], "relaxed_in": "r²SCAN+U (U = 1 eV on Cr and 2.7 eV on Mo)", "starting_structure": "a calculated one from the Alexandria database"}, "values": {"sites": {"Cs": {"Vzz_1e21_V_per_m2": -11.1, "asymmetry": 0.08, "isotope": "133Cs", "quadrupole_coupling_size_MHz": 0.922, "highest_NQR_line_MHz": 0.197}, "Cr": {"Vzz_1e21_V_per_m2": -7.12, "asymmetry": 0.25, "Vzz_axis": "at 88° to its shortest bond (to F)", "isotope": "53Cr", "quadrupole_coupling_size_MHz": 25.8, "highest_NQR_line_MHz": 13.0}, "Mo": {"Vzz_1e21_V_per_m2": 3.91, "asymmetry": 0.3, "isotope": "95Mo", "quadrupole_coupling_size_MHz": 2.08, "highest_NQR_line_MHz": 0.613}, "F1": {"Vzz_1e21_V_per_m2": -6.15, "asymmetry": 0.86}, "F2": {"Vzz_1e21_V_per_m2": 7.3, "asymmetry": 0.4}, "F3": {"Vzz_1e21_V_per_m2": 7.17, "asymmetry": 0.87}}}, "ground_state": {"method": "r²SCAN+U", "program": "dft", "energy_above_hull_meV_per_atom": 96, "magnetic_order": "antiferromagnetic"}, "notes_on_the_results": {"notes": ["By Löwdin's projections, Cr's d orbitals hold 4.40 electrons, and dxy + dx²−y² − (dxz + dyz)/2 − dz² is −0.73, with z along the axis of Vzz. These counts move charge from anions to cations, so they compare only between sites with like neighbours, and to about 0.03 electron. A positive imbalance makes Vzz more positive, but uneven p orbitals, which aren't counted, often outweigh it.", "Where the asymmetry is near 1, Vzz's sign and axis say little.", "The remaining notes are on the crystal's structure and ground state.", "The crystal's relaxation began in space group P-31c with 18 atoms in the primitive cell, and didn't keep that symmetry.", "The lowest calculated mixture of competing phases rests on the fitted energy of Mo, with which that metal's compounds are usually off by 0.1 eV for each of its atoms, and seldom by over 0.3. Alloys and other metal-rich compounds of Mo are left out in r²SCAN+U, and one of them might lower the mixture.", "The electrons with a U may settle in several states, and this is the lowest that a search found in this cell."]}, "run_times": {"this_property": ["r²SCAN+U single point with electric field gradients (36 atoms, 60 k-points, spin-polarised): 1.9 min on 16 vCPUs (Intel Xeon).", "r²SCAN+U single point (36 atoms, 60 k-points, spin-polarised): 4.1 min on 16 vCPUs (Intel Xeon).", "Together these used 95 vCPU-minutes."]}}